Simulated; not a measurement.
{"formula": "HfZrCS", "space_group": "P-3m1", "property": "relaxed structure and formation energy", "method": {"name": "r²SCAN", "program": "dft", "known_error": "On compounds other than oxides and halides in our tests, it missed measured formation enthalpies by 0.06 eV per atom and volumes by 1.6% on average. Its competing phases and elements may have used any of our builds. Put on one zero, their energies agreed within 0.13 meV per atom in nine of ten, but about one magnetic run in fifty ended in another state."}, "notes": ["A learned potential took the relaxation's first steps, and DFT finished it. No distortion of lower symmetry was looked for, except any that an order of spins or orbitals brings, so the crystal may be unstable against one.", "The values with spin–orbit coupling rest on a further run, with no atom moved. All the others leave it out.", "The hull is built from a list of measured and predicted phases of these elements, in the same method. Most of those were relaxed by a learned potential and then loosely by DFT, which in a few left the potential's cell as it was.", "In our tests the cohesive energies of 22 transition metals missed by 0.4 eV per atom on average, and a compound carries its elements' errors in proportion.", "The states at the Fermi level are averaged over about 0.1 eV.", "A label such as C1 counts that element's sites, in the structure's order."], "values": {"formation_energy_eV_per_atom": -1.521, "energy_above_hull_meV_per_atom": 1, "cohesive_energy_eV_per_atom": 7.18, "band_gap_eV": 0.0, "states_at_fermi_level_per_eV_per_atom": 0.16, "unenhanced_sommerfeld_coefficient_mJ_per_K2_per_mol_of_atoms": 0.38, "density_g_per_cm3": 8.58, "volume_Å3_per_atom": 15.18, "magnetic_order": "none", "formation_energy_with_spin_orbit_eV_per_atom": -1.519, "band_gap_with_spin_orbit_eV": 0.0, "states_at_fermi_level_with_spin_orbit_per_eV_per_atom": 0.16, "dimensions_of_bonding": 3, "is_polar": false, "nearest_neighbours_Å": {"Hf–C": 2.3, "Zr–C": 2.31, "Hf–S": 2.65}, "neighbours": {"Hf": "3 C at 2.30 Å, 3 S at 2.65 Å, 9 Hf (3 at 3.10 and 6 at 3.40 Å) and 1 Zr at 3.64 Å [HfC₃S₃ octahedron, angles 80 to 95°]", "Zr": "3 C at 2.31 Å, 3 S at 2.70 Å, 9 Zr (3 at 3.14 and 6 at 3.40 Å) and 1 Hf at 3.64 Å [ZrC₃S₃ octahedron, angles 78 to 95°]", "C1": "6 Hf at 2.30 Å", "C2": "6 Zr at 2.31 Å", "S": "3 Hf at 2.65 Å and 3 Zr at 2.70 Å"}, "lowest_mixture_of_other_formulas": [{"formula": "Hf3ZrC2S2", "space_group": "P3m1", "share_of_atoms": 0.5, "formation_energy_eV_per_atom": -1.506, "structure_is_from": "OQMD"}, {"formula": "HfZr3C2S2", "space_group": "P3m1", "share_of_atoms": 0.5, "formation_energy_eV_per_atom": -1.537, "structure_is_from": "OQMD"}], "energy_above_that_mixture_meV_per_atom": 1}, "structure": {"cell": {"a": 3.402, "c": 12.117}, "sites": [["Hf", "2d", "1/3", "2/3", 0.0988], ["Zr", "2d", "1/3", "2/3", 0.399], ["C", "1a", 0, 0, 0], ["C", "1b", 0, 0, 0.5], ["S", "2d", "1/3", "2/3", 0.7542]], "relaxed_in": "r²SCAN", "before_relaxation": {"source": "a calculated one from the Open Quantum Materials Database", "space_group": "P-3m1", "cell": {"a": 3.404, "c": 12.159}, "sites": [["Hf", "2d", "1/3", "2/3", 0.0992], ["Zr", "2d", "1/3", "2/3", 0.3986], ["C", "1a", 0, 0, 0], ["C", "1b", 0, 0, 0.5], ["S", "2d", "1/3", "2/3", 0.7546]]}}, "notes_on_the_results": {"notes": ["Through its 3 C and 3 S, Hf shares a face with 1 Zr, edges with 9 Hf, and corners with 3 Hf (Hf–C–Hf 180°) and 6 Zr. Through its 3 C and 3 S, Zr shares a face with 1 Hf, edges with 9 Zr, and corners with 6 Hf and 3 Zr (Zr–C–Zr 180°).", "The formation energy is relative to hcp Hf, ω-Zr (lower in r²SCAN than its usual form), graphite and orthorhombic S₈.", "Another structure of this formula, one from OQMD in space group P6_3mc, lies 3 meV per atom below the crystal, which counts as a tie, and has nearly the same volume.", "No lower state came from starting with parallel spins.", "Its electrons could fill whole bands, but these overlap the next by at least 0.98 eV."]}, "run_times": {"relaxation_and_ground_state": ["The learned potential PET-MAD, first guess at the structure, which DFT may not use (8 atoms): 13 s on 4 vCPUs (AMD EPYC).", "r²SCAN single point, 5 runs (8 atoms): from 9 s (300 k-points, light settings) to 22 s (900 k-points) on 4 vCPUs (Intel Xeon), summing to 73 s.", "r²SCAN relaxation, 2 runs (8 atoms): 7 s (363 k-points, 6 steps) and 14 s (900 k-points, 4 steps) on 16 vCPUs.", "r²SCAN single point with band energies (8 atoms, 450 k-points, bands at 246 k-points): 17 s on 16 vCPUs (Intel Xeon).", "r²SCAN single point with density of states (8 atoms, 225 k-points, 1,800-point k-mesh for the density of states): 20 s on 4 vCPUs (Intel Xeon).", "r²SCAN+SOC single point with density of states (8 atoms, 225 k-points, 1,800-point k-mesh for the density of states): 32 s on 16 vCPUs (Intel Xeon).", "Together these used 26 vCPU-minutes."]}}